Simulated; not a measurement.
{"formula": "GdNi12B6", "space_group": "R-3m", "property": "electric field gradients and quadrupole couplings", "method": {"name": "r²SCAN", "program": "our DFT code", "known_error": "In our tests on 74 crystals, none a known magnet or with a U, 83 quadrupole couplings lay typically 10% from the measured ones, but small ones can be far off, and in four salts with nearly degenerate d orbitals Fe's Mössbauer splittings were mostly 1.6 to 3 times too large."}, "notes": ["The gradients are for atoms at rest. Vzz is the tensor's principal value of largest size. A coupling is the size of eQVzz/h, for the isotope's tabulated quadrupole moment Q (Stone, IAEA, INDC(NDS)-0833, 2021). A site's number counts its element's sites in the structure's order.", "Spin–orbit coupling is left out, which can move the gradients at and beside Gd. In our tests it moved some heavy elements' by next to nothing, and Bi's in Bi₂Se₃ by over half.", "The gradient at Gd is less sure than the known error says: in our tests on three metals, Gd's was 0.4 to 1.6 times the measured one.", "The gradients are those of the magnetic state, whose order, uneven filling of the orbitals or slight distortion can give a site a gradient or an asymmetry that the structure's symmetry forbids. Where it makes a site's atoms differ, the largest is given. An NQR line leaves out the hyperfine field of that order, which would split it.", "The remaining notes are on the crystal's structure and ground state.", "r²SCAN can choose the wrong magnetic order in a metal."], "caution": "Some of these results are doubtful; see the notes after them.", "values": {"sites": {"Gd": {"Vzz_1e21_V_per_m2": -4.83, "asymmetry": 0.0, "isotope": "155Gd", "quadrupole_coupling_size_MHz": 148, "highest_NQR_line_MHz": 74.2}, "Ni1": {"Vzz_1e21_V_per_m2": 2.29, "asymmetry": 0.62, "isotope": "61Ni", "quadrupole_coupling_size_MHz": 8.97, "highest_NQR_line_MHz": 4.76}, "Ni2": {"Vzz_1e21_V_per_m2": -2.73, "asymmetry": 0.78, "isotope": "61Ni", "quadrupole_coupling_size_MHz": 10.7, "highest_NQR_line_MHz": 5.86}, "B": {"Vzz_1e21_V_per_m2": 0.59, "asymmetry": 0.45, "Vzz_axis": "at 80° to its shortest bond (to Ni)", "isotope": "11B", "quadrupole_coupling_size_MHz": 0.581, "highest_NQR_line_MHz": 0.3}}}, "structure": {"cell": {"a": 9.431, "c": 7.324}, "sites": [["Gd", "3a", 0, 0, 0], ["Ni", "18g", 0.3692, 0, 0.5], ["Ni", "18h", 0.0891, 0.9109, 0.3657], ["B", "18h", 0.1447, 0.8553, 0.621]], "relaxed_in": "r²SCAN", "starting_structure": "a calculated one from the Materials Project"}, "ground_state": {"method": "r²SCAN", "program": "our DFT code", "energy_above_hull_meV_per_atom": 0, "magnetic_order": "antiferromagnetic", "kind_of_order_is_decided_in_this_method": false}, "notes_on_the_results": {"notes": ["By Löwdin's projections, B's p orbital along the axis of Vzz holds 0.92 electrons, and the two across it 0.96 each on average. These counts move charge from anions to cations, so they compare only between sites with like neighbours, and to about 0.03 electron. In our tests an imbalance of under 0.2 electron followed the gradient poorly.", "The gradient at Ni1 and Ni2 is less sure than the known error says. In our repeats of gradients over 0.3 × 10²¹ V/m² that passed our other checks, our DFT code's and VASP's sizes differed by over a quarter at 17 of 48 sites of Ni and 12 of 44 of Ir, against 4% of all others.", "At Gd, Ni1 and Ni2, a coarser mesh of k-points may change the gradient by up to a quarter, or by 0.04 × 10²¹ V/m² where it is small.", "The remaining notes are on the crystal's structure and ground state.", "The magnetic order is undecided, since the lowest states are too close to rank with confidence."]}, "run_times": {"this_property": ["Our DFT code, r²SCAN single point with electric field gradients, 2 runs (38 atoms, spin-polarised): 55 s (175 k-points) and 89 s (7×7×7 k-mesh) on 16 vCPUs (AMD EPYC).", "Our DFT code, r²SCAN single point (38 atoms, 320 k-points, spin-polarised): 1.9 min on 16 vCPUs (AMD EPYC).", "Together these used 69 vCPU-minutes."]}}